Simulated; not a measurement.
{"formula": "C2HN3PbS", "space_group": "Pbca", "property": "band gap", "method": {"name": "HSE06, without phonons or spin–orbit coupling, but for the values that name the coupling", "program": "dft", "known_error": "In our tests on 56 compounds of Tl, Pb or Bi, HSE06 without spin–orbit coupling missed the measured gap by 0.5 eV on average, and was usually too wide."}, "notes": ["The change that spin–orbit coupling makes to the gap is from HSE06 made self-consistent with it.", "HSE06's band edges weren't searched for again with the coupling, so its gap with that may really be narrower.", "In our tests on 16 gaps under 4 eV, HSE06 with the coupling was 0.2 eV narrower than measured on average, and it can be 1 eV narrower in an ionic crystal."], "caution": "The crystal's structure or ground state is in some doubt; see the notes after the results.", "structure": {"cell": {"a": 8.385, "b": 12.988, "c": 8.881}, "sites": [["Pb", "8c", 0.117, 0.1799, 0.0228], ["C", "8c", 0.134, 0.6359, 0.7412], ["C", "8c", 0.1768, 0.0166, 0.3136], ["N", "8c", 0.0885, 0.5749, 0.6278], ["N", "8c", 0.1162, 0.0239, 0.176], ["N", "8c", 0.1903, 0.5812, 0.86], ["H", "8c", 0.2129, 0.0823, 0.3798], ["S", "8c", 0.1205, 0.7307, 0.2361]], "relaxed_in": "r²SCAN+rVV10", "starting_structure": "a measured one from the Crystallography Open Database"}, "values": {"band_gap_eV": 3.09, "gap_type": "direct", "valence_top_at": "Γ", "conduction_bottom_at": "Γ", "least_direct_gap_eV": 3.09, "band_gap_with_spin_orbit_eV": 2.75, "least_direct_gap_with_spin_orbit_eV": 2.75}, "ground_state": {"method": "r²SCAN+rVV10", "program": "dft", "energy_above_hull_meV_per_atom": 239, "band_gap_eV": 2.53, "band_gap_with_spin_orbit_eV": 2.22, "magnetic_order": "none"}, "notes_on_the_results": {"notes": ["The remaining notes are on the crystal's structure and ground state.", "The ground state's band edges weren't searched for again with spin–orbit coupling, so its gap with that may be too wide."]}, "run_times": {"this_property": ["HSE06 single point with band energies, 2 runs (64 atoms): 35 s (4 k-points, bands at 1 k-point) and 74 s (8 k-points, bands at 2 k-points) on 32 vCPUs.", "HSE06+SOC single point with band energies (64 atoms, 4 k-points, bands at 1 k-point): 1.8 min on 32 vCPUs (Intel Xeon).", "Together these used 1.9 vCPU-hours."]}}